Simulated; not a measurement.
{"formula": "C2O3F6", "space_group": "P-1", "property": "relaxed structure and formation energy", "method": {"name": "r²SCAN+rVV10", "program": "dft", "known_error": "On crystals of molecules or chains in our tests, it missed measured formation enthalpies by 0.07 eV per atom and volumes by 3% on average; but in 131 F-rich crystals, r²SCAN+rVV10, mostly without a U, made every volume smaller than the measured one, by 6% on average. Its competing phases and elements may have used any of our builds. Put on one zero, their energies agreed within 0.13 meV per atom in nine of ten, but about one magnetic run in fifty ended in another state."}, "notes": ["A learned potential took the relaxation's first steps, and DFT finished it. No distortion of lower symmetry was looked for, except any that an order of spins or orbitals brings, so the crystal may be unstable against one.", "The hull is built from a list of measured and predicted phases of these elements, in the same method. Most of those were relaxed by a learned potential and then loosely by DFT, which in a few left the potential's cell as it was.", "The cohesive energy is relative to free atoms, and not to free molecules.", "A label such as C1 counts that element's sites, in the structure's order.", "The formation energy is relative to graphite, O₂ molecules and F₂ molecules.", "Our list of phases has no other structure of this formula, so none was compared.", "In a crystal of molecules, the gap in r²SCAN+rVV10 was typically 35 to 45% narrower than by G₀W₀ in our tests."], "structure": {"cell": {"a": 4.661, "b": 7.259, "c": 7.699, "alpha": 79.25, "beta": 85.58, "gamma": 83.98}, "sites": [["C", "2i", 0.0584, 0.2631, 0.3589], ["C", "2i", 0.3585, 0.2305, 0.8415], ["O", "2i", 0.0517, 0.4172, 0.2211], ["O", "2i", 0.2413, 0.5434, 0.8273], ["O", "2i", 0.375, 0.4041, 0.7306], ["F", "2i", 0.0405, 0.885, 0.6871], ["F", "2i", 0.0872, 0.1928, 0.8867], ["F", "2i", 0.095, 0.6986, 0.4973], ["F", "2i", 0.3343, 0.2251, 0.3927], ["F", "2i", 0.4887, 0.1072, 0.7482], ["F", "2i", 0.494, 0.2205, 0.9892]], "relaxed_in": "r²SCAN+rVV10", "before_relaxation": {"source": "a measured one from the Crystallography Open Database", "space_group": "P-1", "cell": {"a": 4.81, "b": 7.477, "c": 7.993, "alpha": 78.91, "beta": 86.12, "gamma": 83.49}, "sites": [["C", "2i", 0.0441, 0.2671, 0.3546], ["C", "2i", 0.362, 0.2356, 0.841], ["O", "2i", 0.0378, 0.4197, 0.2241], ["O", "2i", 0.2471, 0.5405, 0.8255], ["O", "2i", 0.3748, 0.4037, 0.7321], ["F", "2i", 0.0463, 0.874, 0.6932], ["F", "2i", 0.1033, 0.1995, 0.8835], ["F", "2i", 0.1051, 0.699, 0.5087], ["F", "2i", 0.3094, 0.2291, 0.3901], ["F", "2i", 0.4879, 0.1152, 0.7534], ["F", "2i", 0.4934, 0.2262, 0.9826]]}}, "values": {"formation_energy_eV_per_atom": -1.405, "energy_above_hull_meV_per_atom": 185, "cohesive_energy_eV_per_atom": 4.07, "band_gap_eV": 5.48, "gap_is_direct": false, "least_direct_gap_eV": 5.51, "density_g_per_cm3": 2.43, "volume_Å3_per_atom": 11.55, "magnetic_order": "none", "dimensions_of_bonding": 0, "is_polar": false, "nearest_neighbours_Å": {"C–F": 1.32, "C–O": 1.39, "O–O": 1.43}, "neighbours": {"C1 and C2": "3 F at 1.32 to 1.33 Å and 1 O at 1.39 Å", "O1 and O3": "1 C at 1.39 Å and 1 O at 1.43 Å (C–O–O 107°)", "O2": "2 O at 1.43 Å (107° apart)", "F1, F2, F3, F4, F5 and F6": "1 C at 1.32 to 1.33 Å"}, "lowest_mixture_of_other_formulas": [{"formula": "CF4", "space_group": "C2/c", "share_of_atoms": 0.682, "formation_energy_eV_per_atom": -2.036, "structure_is_from": "the Materials Project"}, {"formula": "O2", "space_group": "C2/m", "share_of_atoms": 0.182, "formation_energy_eV_per_atom": -0.068, "structure_is_from": "the Materials Project"}, {"formula": "CO2", "space_group": "Pa-3", "share_of_atoms": 0.136, "formation_energy_eV_per_atom": -1.384, "structure_is_from": "the Materials Project"}], "energy_above_that_mixture_meV_per_atom": 185}, "measured": ["Measured at an unlisted temperature: a = 4.810 Å, b = 7.477 Å, c = 7.993 Å, α = 78.91°, β = 86.12° and γ = 83.49° (Gobbato et al., Angewandte Chemie (Edition international) 34, 2244, 1995; COD 1534622). The relaxed volume is 9.2% smaller. In the measured cell, the relaxed fractional coordinates put every atom within 0.13 Å of its measured place.", "Measured: volume 12.73 Å³/atom (diffraction)."], "notes_on_the_results": {"notes": ["Its volume ends 9% smaller than in the measured structure from which it began. The calculation leaves out thermal and zero-point expansion.", "The strongest bonds, judged by their lengths, form separate C₂O₃F₆ groups, and the shortest contact between those is F–F at 2.81 Å.", "No moments survive from a start with parallel spins.", "The band gap is indirect, from the zone-boundary point k = (0.5, 0.5, 0) to the zone-boundary point k = (0.5, 0.5, 0.5). The least direct gap lies at a point near k = (0.45, 0.51, −0.23). Here k is in the reciprocal axes of the conventional cell."]}, "run_times": {"relaxation_and_ground_state": ["The learned potential PET-MAD, first guess at the structure, which DFT may not use (22 atoms): 19 s on 4 vCPUs (AMD EPYC).", "r²SCAN+rVV10 single point (22 atoms, 36 k-points, spin-polarised): 8 s on 16 vCPUs (Intel Xeon).", "r²SCAN+rVV10 relaxation, 2 runs (22 atoms): 8 s (160 k-points, 2 steps) and 27 s (36 k-points, 13 steps) on 16 vCPUs.", "r²SCAN+rVV10 single point with band energies, 3 runs (22 atoms, 45 k-points): from 3 s (bands at 15 k-points) to 17 s (bands at 171 k-points) on 16 vCPUs, summing to 26 s.", "Together these used 20 vCPU-minutes."]}}